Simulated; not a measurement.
{"formula": "Y2MoMnSi2C", "space_group": "Cm", "property": "relaxed structure and formation energy", "method": {"name": "r²SCAN", "program": "dft", "known_error": "On magnetic metals in our tests, it missed measured formation enthalpies by 0.08 eV per atom and volumes by 2% on average. Its competing phases and elements may have used any of our builds. Put on one zero, their energies agreed within 0.13 meV per atom in nine of ten, but about one magnetic run in fifty ended in another state."}, "notes": ["A learned potential took the relaxation's first steps, and DFT finished it. No distortion of lower symmetry was looked for, except any that an order of spins or orbitals brings, so the crystal may be unstable against one.", "The hull is built from a list of measured and predicted phases of these elements, in the same method. Most of those were relaxed by a learned potential and then loosely by DFT, which in a few left the potential's cell as it was.", "In our tests the cohesive energies of 22 transition metals missed by 0.4 eV per atom on average, and a compound carries its elements' errors in proportion.", "The states at the Fermi level are averaged over about 0.1 eV.", "A label such as Y1 counts that element's sites, in the structure's order.", "Our list of phases has no other structure of this formula, so none was compared.", "r²SCAN can give a metal moments that are too large, or that the real one lacks, and can choose the wrong order."], "values": {"formation_energy_eV_per_atom": -0.639, "energy_above_hull_meV_per_atom": 21, "cohesive_energy_eV_per_atom": 5.5, "band_gap_eV": 0.0, "states_at_fermi_level_per_eV_per_atom": 0.43, "unenhanced_sommerfeld_coefficient_mJ_per_K2_per_mol_of_atoms": 1.01, "density_g_per_cm3": 5.55, "volume_Å3_per_atom": 16.95, "magnetic_order": "antiferromagnetic", "kind_of_order_is_decided_in_this_method": true, "net_moment_μB_per_formula_unit": 0.0, "dimensions_of_bonding": 3, "is_polar": true, "nearest_neighbours_Å": {"Mn–C": 1.9, "Mo–C": 1.97, "Mn–Si": 2.45, "Mo–Si": 2.49, "Y–C": 2.59}, "neighbours": {"Y1": "2 C at 2.59 Å (96° apart), 5 Si (2 at 3.02, 2 at 3.06 and 1 at 3.07 Å), 2 Mn at 3.20 Å, 3 Mo (2 at 3.25 and 1 at 3.33 Å) and 1 Y at 3.47 Å", "Y2": "2 C at 2.59 Å (96° apart), 5 Si (1 at 2.99, 2 at 3.00 and 2 at 3.11 Å), 2 Mo at 3.21 Å, 3 Mn (2 at 3.26 and 1 at 3.33 Å) and 1 Y at 3.47 Å", "Mo": "1 C at 1.97 Å, 3 Si (2 at 2.49 and 1 at 2.51 Å), 2 Mn at 2.71 Å and 5 Y (2 at 3.21, 2 at 3.25 and 1 at 3.33 Å)", "Mn": "1 C at 1.90 Å, 3 Si (2 at 2.45 and 1 at 2.53 Å), 2 Mo at 2.71 Å and 5 Y (2 at 3.20, 2 at 3.26 and 1 at 3.33 Å)", "Si1": "2 Mn at 2.45 Å, 1 Mo at 2.51 Å, 1 Si at 2.53 Å and 5 Y (1 at 2.99, 2 at 3.02 and 2 at 3.11 Å)", "Si2": "2 Mo at 2.49 Å, 1 Mn at 2.53 Å, 1 Si at 2.53 Å and 5 Y (2 at 3.00, 2 at 3.06 and 1 at 3.07 Å)", "C": "1 Mn at 1.90 Å, 1 Mo at 1.97 Å (Mn–C–Mo 180°) and 4 Y at 2.59 Å [CMnMoY₄ octahedron, angles 84 to 96°]"}, "shortest_distances_of_other_pairs_Å": {"Mo–Mo": 3.83, "Mn–Mn": 3.83}, "lowest_mixture_of_other_formulas": [{"formula": "Y2Mn2Si2C", "space_group": "C2/m", "share_of_atoms": 0.5, "formation_energy_eV_per_atom": -0.654, "structure_is_from": "OQMD"}, {"formula": "Y2Mo2Si2C", "space_group": "C2/m", "share_of_atoms": 0.5, "formation_energy_eV_per_atom": -0.666, "structure_is_from": "Alexandria"}], "energy_above_that_mixture_meV_per_atom": 21}, "structure": {"cell": {"a": 10.863, "b": 3.835, "c": 7.048, "beta": 126.08}, "sites": [["Y", "2a", 0, 0, 0], ["Y", "2a", 0.1411, 0, 0.5886], ["Mo", "2a", 0.3667, 0, 0.2129], ["Mn", "2a", 0.7744, 0, 0.3753], ["Si", "2a", 0.4267, 0, 0.6158], ["Si", "2a", 0.7046, 0, 0.9641], ["C", "2a", 0.5741, 0, 0.2955]], "relaxed_in": "r²SCAN", "before_relaxation": {"source": "a calculated one from the Open Quantum Materials Database", "space_group": "Cm", "cell": {"a": 10.874, "b": 3.793, "c": 7.036, "beta": 126.51}, "sites": [["Y", "2a", 0, 0, 0], ["Y", "2a", 0.1442, 0, 0.5933], ["Mo", "2a", 0.3699, 0, 0.2148], ["Mn", "2a", 0.7758, 0, 0.3774], ["Si", "2a", 0.4223, 0, 0.6115], ["Si", "2a", 0.7011, 0, 0.9698], ["C", "2a", 0.5822, 0, 0.3027]]}}, "notes_on_the_results": {"notes": ["The formation energy is relative to hcp Y (ferromagnetic in r²SCAN, unlike the real metal; the moments lower that metal by about 40 meV per Y atom), bcc Mo, antiferromagnetic δ-Mn (lower in r²SCAN than its usual form), diamond Si and graphite."]}, "run_times": {"relaxation_and_ground_state": ["The learned potential PET-OMat, first guess at the structure, which DFT may not use (7 atoms): 9 s on 4 vCPUs (AMD EPYC).", "r²SCAN single point, 2 runs (7 atoms): 14 s (80 k-points, spin-polarised) and 14 s (400 k-points, light settings) on 4 vCPUs (AMD EPYC).", "r²SCAN single point, 15 runs (spin-polarised): from 9 s (7 atoms, 420 k-points, light settings) to 33 s (14 atoms, 450 k-points) on 16 vCPUs, summing to 5.1 min.", "r²SCAN relaxation, 3 runs: from 15 s (7 atoms, 360 k-points, 7 steps) to 33 s (14 atoms, 180 k-points, spin-polarised, 5 steps) on 16 vCPUs (AMD EPYC), summing to 72 s.", "r²SCAN single point (7 atoms, 360 k-points, spin-polarised, light settings): 23 s on 16 vCPUs (AMD EPYC).", "r²SCAN single point with band energies (14 atoms, 450 k-points, bands at 264 k-points, spin-polarised): 79 s on 16 vCPUs (AMD EPYC).", "Together these used 2.2 vCPU-hours."]}}